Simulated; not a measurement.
{"formula": "C12H22N4", "space_group": "P-1", "property": "effective masses", "method": {"name": "r²SCAN+rVV10 without spin–orbit coupling or phonons, as the bare bands' conductivity masses, averaged over each edge's carriers at 300 K", "program": "The DFT code and BoltzTraP2 26.3.1"}, "notes": ["A carrier's mass is the harmonic mean over directions.", "The distance to the next band is the least at one k-point, among the states within 0.1 eV of the edge.", "Coordinates of k are in the reciprocal axes of the conventional cell.", "The remaining notes are on the crystal's structure and ground state.", "In a crystal of molecules, the gap in r²SCAN+rVV10 was typically 35 to 45% narrower than by G₀W₀ in our tests."], "caution": "Some of these results are doubtful; see the notes after them.", "structure": {"cell": {"a": 5.226, "b": 5.84, "c": 10.442, "alpha": 88.94, "beta": 79.4, "gamma": 66.47}, "sites": [["C", "2i", 0.0795, 0.2508, 0.3014], ["C", "2i", 0.1324, 0.2646, 0.1525], ["C", "2i", 0.2089, 0.5584, 0.6291], ["C", "2i", 0.2214, 0.2009, 0.7769], ["C", "2i", 0.2477, 0.2858, 0.6379], ["C", "2i", 0.2289, 0.4648, 0.1044], ["H", "2i", 0.0647, 0.7065, 0.8815], ["H", "2i", 0.0936, 0.2528, 0.5907], ["H", "2i", 0.0933, 0.0625, 0.3234], ["H", "2i", 0.1409, 0.8273, 0.1034], ["H", "2i", 0.2442, 0.5993, 0.5263], ["H", "2i", 0.2497, 0.2732, 0.3405], ["H", "2i", 0.2992, -0.0028, 0.7748], ["H", "2i", 0.2976, 0.09, 0.1046], ["H", "2i", 0.3561, 0.2525, 0.8294], ["H", "2i", 0.3758, 0.5822, 0.6708], ["H", "2i", 0.4596, 0.1666, 0.5835], ["N", "2i", 0.0692, 0.7047, 0.1499], ["N", "2i", 0.4689, 0.3976, 0.0206]], "relaxed_in": "r²SCAN+rVV10", "starting_structure": "a measured one from the Crystallography Open Database"}, "values": {"electron_mass_mₑ": 2.9, "electron_masses_by_direction_mₑ": {"at 8° from a": 1.4, "at 10° from the normal to the ac plane": 3.7, "at 2° from the normal to the ab plane": 38}, "electron_density_of_states_mass_mₑ": 4.2, "effective_density_of_conduction_states_at_300_K_per_cm3": 2.1e+20, "conduction_bottom_at": "zone-boundary point k = (0.5, 0, 0.5)", "distance_to_the_next_conduction_band_eV": 0.8, "hole_mass_mₑ": 3.4, "hole_masses_by_direction_mₑ": {"at 2° from a": 1.2, "at 5° from the normal to the ab plane": 32, "at 2° from the normal to the ac plane": 39}, "hole_density_of_states_mass_mₑ": 5.6, "effective_density_of_valence_states_at_300_K_per_cm3": 3.3e+20, "valence_top_at": "zone-boundary point k = (0.5, 0, 0.5)", "distance_to_the_next_valence_band_eV": 0.92}, "ground_state": {"method": "r²SCAN+rVV10", "program": "dft", "energy_above_hull_meV_per_atom": 122, "magnetic_order": "none"}, "notes_on_the_results": {"notes": ["The remaining notes are on the crystal's structure and ground state.", "Its volume ends 9% smaller than in the measured structure from which it began. The calculation leaves out thermal and zero-point expansion."], "on_the_method": {"known_error": "We have no test on crystals of molecules or on bands as narrow as its holes', whose masses depend strongly on the functional, and whose real carriers often hop as small polarons."}}, "run_times": {"this_property": ["r²SCAN+rVV10 single point with band energies, 6 runs (38 atoms, 32 k-points): from 5 s (bands at 1 k-point) to 15 s (bands at 320 k-points) on 16 vCPUs, summing to 64 s.", "BoltzTraP2, band interpolation and Boltzmann transport (38 atoms, 2 bands, 626 irreducible k-points): 9 s on 4 vCPUs (AMD EPYC).", "Together these used 18 vCPU-minutes."]}}